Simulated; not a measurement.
{"material": "amorphous Y₁O₁.₀₉N₀.₂₇ on 4H-SiC", "family": "amorphous insulators on GaN and silicon carbide", "design": {"channel": "4H-SiC", "host": "Y", "guest": null, "share": 0.3, "nitrogen": 0.2}, "what": "one periodic stack of amorphous Y₁O₁.₀₉N₀.₂₇ and 4H-SiC(0001), with two interfaces", "formula": "Y39C120H24N13O51Si120", "method": "Quenched from the melt with the learned potential PET-MAD, and partly relaxed in r²SCAN with the channel's inner planes held. The barriers use this stack's line-up, HSE06 edges for the channel, and dielectric-dependent PBE0 edges for the vibrating glass. The channel is two mirrored halves, whose backs are capped with hydrogen and face each other across a gap.", "check_against_measurements": {"summary": "Barriers for holes were compared with 18 photoemission values from three groups, mostly of simple oxides on GaN. A change of insulator within one group's values was 0.63 eV off, against 1.03 eV for predicting no change, but among the metal oxides alone it was hardly better than predicting no change. Barriers for electrons failed the same check (1.6 eV off, no better than no change), and oxynitrides, the interface's own dipole and the other properties are unchecked.", "properties": {"barrier for holes": {"bar": "missed, with an error in a change of 0.63 eV, where 0.5 was allowed and predicting no change gives 1.03", "least_change_taken_as_resolved": "0.65 eV"}}, "failed": {"barrier for electrons": "an error in a change of 1.63 eV, against a bar of 0.50 and 1.60 for predicting no change"}}, "known_limit": "Against 12 measured cases on GaN and SiC, ten of this method's conduction edges were within about 0.8 eV, as often high as low. MgO's was about 3 eV too low, and that of an oxide of Al and Ti 1.5 eV too high. So a change in the barrier for electrons between insulators was no better than predicting none.", "caveats": ["By our own rule, a cell is partly crystallised if its cations' strongest Bragg peak is over half a perfect crystal's. Glassy ones have 0.15 to 0.4 of it, and some lie between.", "The hybrid's gaps of these glasses can miss those of real films by about 2 eV either way. Silica's is 9.9 eV against a measured 8.9 (Afanas'ev and Stesmans, 2000), and MgO's barriers on GaN are 2.3 eV for holes and 0.1 for electrons, against a measured 1.2 and 2.8 (Supardan and colleagues, 2019)."], "quench_ps": 13.8, "partly_crystallised": false, "strongest_bragg_peak_of_the_cations": 0.275, "barriers_ev": {"electrons": -0.835, "holes": 1.497}, "r2scan_gap_at_one_k_point_ev": 0.999, "largest_force_left_ev_angstrom": 0.099, "structure_from_learned_potential": {"lattice_angstrom": [[9.228, 5.328, 0.0], [-9.228, 5.328, 0.0], [0.0, 0.0, 47.565]], "sites_fractional": [["Si", 0.0057, 0.504, 0.5755], ["Si", 0.1665, 0.8367, 0.5774], ["Si", 0.9988, 0.0063, 0.5756], ["Si", 0.1675, 0.3386, 0.5759], ["Si", 0.3413, 0.6794, 0.5747], ["Si", 0.3377, 0.1692, 0.5773], ["Si", 0.4962, 0.4999, 0.5764], ["Si", 0.6692, 0.8346, 0.5764], ["Si", 0.5033, 0.0072, 0.5762], ["Si", 0.6736, 0.342, 0.576], ["Si", 0.8345, 0.6711, 0.576], ["Si", 0.8294, 0.1681, 0.5755], ["C", 0.1694, 0.6722, 0.5627], ["C", 0.3338, 0.0021, 0.5637], ["C", 0.1706, 0.1715, 0.5639], ["C", 0.3334, 0.5049, 0.5629], ["C", 0.508, 0.843, 0.5623], ["C", 0.5022, 0.336, 0.5635], ["C", 0.6654, 0.6663, 0.5633], ["C", 0.8324, 0.0023, 0.5625], ["C", 0.667, 0.1731, 0.5624], ["C", 0.8388, 0.5064, 0.5629], ["C", 0.0005, 0.8384, 0.5633], ["C", 0.9999, 0.3344, 0.5628], ["Si", 0.1669, 0.6679, 0.5232], ["Si", 0.3332, 0.0002, 0.5236], ["Si", 0.1676, 0.1675, 0.5235], ["Si", 0.3332, 0.5006, 0.5232], ["Si", 0.5018, 0.8354, 0.523], ["Si", 0.5002, 0.3335, 0.5235], ["Si", 0.6663, 0.6665, 0.5234], ["Si", 0.8327, 1.0, 0.5231], ["Si", 0.6664, 0.1676, 0.5231], ["Si", 0.8342, 0.5011, 0.5232], ["Si", 0.0001, 0.8341, 0.5235], ["Si", 1.0, 0.3335, 0.5231], ["C", 0.1667, 0.5, 0.5101], ["C", 0.3333, 0.8333, 0.5101], ["C", 0.1667, 1.0, 0.5101], ["C", 0.3333, 0.3333, 0.5101], ["C", 0.5, 0.6667, 0.5101], ["C", 0.5, 0.1667, 0.5101], ["C", 0.6667, 0.5, 0.5101], ["C", 0.8333, 0.8333, 0.5101], ["C", 0.6667, 1.0, 0.5101], ["C", 0.8333, 0.3333, 0.5101], ["C", 0.0, 0.6667, 0.5101], ["C", 0.0, 0.1667, 0.5101], ["Si", 0.1667, 0.5, 0.4703], ["Si", 0.3333, 0.8333, 0.4703], ["Si", 0.1667, 1.0, 0.4703], ["Si", 0.3333, 0.3333, 0.4703], ["Si", 0.5, 0.6667, 0.4703], ["Si", 0.5, 0.1667, 0.4703], ["Si", 0.6667, 0.5, 0.4703], ["Si", 0.8333, 0.8333, 0.4703], ["Si", 0.6667, 1.0, 0.4703], ["Si", 0.8333, 0.3333, 0.4703], ["Si", 0.0, 0.6667, 0.4703], ["Si", 0.0, 0.1667, 0.4703], ["C", 0.1667, 0.6667, 0.457], ["C", 0.3333, 0.0, 0.457], ["C", 0.1667, 0.1667, 0.457], ["C", 0.3333, 0.5, 0.457], ["C", 0.5, 0.8333, 0.457], ["C", 0.5, 0.3333, 0.457], ["C", 0.6667, 0.6667, 0.457], ["C", 0.8333, 0.0, 0.457], ["C", 0.6667, 0.1667, 0.457], ["C", 0.8333, 0.5, 0.457], ["C", 0.0, 0.8333, 0.457], ["C", 0.0, 0.3333, 0.457], ["Si", 0.1667, 0.6667, 0.4173], ["Si", 0.3333, 0.0, 0.4173], ["Si", 0.1667, 0.1667, 0.4173], ["Si", 0.3333, 0.5, 0.4173], ["Si", 0.5, 0.8333, 0.4173], ["Si", 0.5, 0.3333, 0.4173], ["Si", 0.6667, 0.6667, 0.4173], ["Si", 0.8333, 0.0, 0.4173], ["Si", 0.6667, 0.1667, 0.4173], ["Si", 0.8333, 0.5, 0.4173], ["Si", 0.0, 0.8333, 0.4173], ["Si", 0.0, 0.3333, 0.4173], ["C", 1.0, 0.5, 0.4042], ["C", 0.1667, 0.8333, 0.4042], ["C", 0.0, 0.0, 0.4042], ["C", 0.1667, 0.3333, 0.4042], ["C", 0.3333, 0.6667, 0.4042], ["C", 0.3333, 0.1667, 0.4042], ["C", 0.5, 0.5, 0.4042], ["C", 0.6667, 0.8333, 0.4042], ["C", 0.5, 1.0, 0.4042], ["C", 0.6667, 0.3333, 0.4042], ["C", 0.8333, 0.6667, 0.4042], ["C", 0.8333, 0.1667, 0.4042], ["Si", 1.0, 0.5, 0.3644], ["Si", 0.1667, 0.8333, 0.3644], ["Si", 0.0, 0.0, 0.3644], ["Si", 0.1667, 0.3333, 0.3644], ["Si", 0.3333, 0.6667, 0.3644], ["Si", 0.3333, 0.1667, 0.3644], ["Si", 0.5, 0.5, 0.3644], ["Si", 0.6667, 0.8333, 0.3644], ["Si", 0.5, 1.0, 0.3644], ["Si", 0.6667, 0.3333, 0.3644], ["Si", 0.8333, 0.6667, 0.3644], ["Si", 0.8333, 0.1667, 0.3644], ["C", 0.1667, 0.6667, 0.3511], ["C", 0.3333, 0.0, 0.3511], ["C", 0.1667, 0.1667, 0.3511], ["C", 0.3333, 0.5, 0.3511], ["C", 0.5, 0.8333, 0.3511], ["C", 0.5, 0.3333, 0.3511], ["C", 0.6667, 0.6667, 0.3511], ["C", 0.8333, 0.0, 0.3511], ["C", 0.6667, 0.1667, 0.3511], ["C", 0.8333, 0.5, 0.3511], ["C", 0.0, 0.8333, 0.3511], ["C", 0.0, 0.3333, 0.3511], ["H", 0.1667, 0.6667, 0.3286], ["H", 0.3333, 0.0, 0.3286], ["H", 0.1667, 0.1667, 0.3286], ["H", 0.3333, 0.5, 0.3286], ["H", 0.5, 0.8333, 0.3286], ["H", 0.5, 0.3333, 0.3286], ["H", 0.6667, 0.6667, 0.3286], ["H", 0.8333, 0.0, 0.3286], ["H", 0.6667, 0.1667, 0.3286], ["H", 0.8333, 0.5, 0.3286], ["H", 0.0, 0.8333, 0.3286], ["H", 0.0, 0.3333, 0.3286], ["Si", 0.9971, 0.4996, 0.9994], ["Si", 0.1609, 0.8257, 0.0023], ["Si", 0.0042, 0.9983, 0.9992], ["Si", 0.1619, 0.3245, 0.9958], ["Si", 0.329, 0.6637, 0.0007], ["Si", 0.335, 0.1741, 0.0024], ["Si", 0.5019, 0.5026, 0.9993], ["Si", 0.669, 0.8353, 0.9994], ["Si", 0.4973, 0.0008, 0.997], ["Si", 0.6662, 0.3374, 0.9992], ["Si", 0.8318, 0.6679, 0.9993], ["Si", 0.8281, 0.1686, 0.9993], ["C", 0.164, 0.6623, 0.0145], ["C", 0.3309, 0.9996, 0.0124], ["C", 0.1644, 0.166, 0.0135], ["C", 0.3302, 0.4955, 0.0117], ["C", 0.4995, 0.834, 0.0119], ["C", 0.5028, 0.3385, 0.014], ["C", 0.6666, 0.6687, 0.0129], ["C", 0.8353, 0.0024, 0.012], ["C", 0.6621, 0.1669, 0.0125], ["C", 0.8328, 0.5021, 0.0129], ["C", 0.9969, 0.8312, 0.0139], ["C", 0.9989, 0.3325, 0.0116], ["Si", 0.1659, 0.6653, 0.0535], ["Si", 0.3335, 0.0001, 0.0526], ["Si", 0.1657, 0.167, 0.0528], ["Si", 0.3323, 0.4984, 0.0521], ["Si", 0.5003, 0.834, 0.0523], ["Si", 0.501, 0.3348, 0.0532], ["Si", 0.6665, 0.667, 0.0527], ["Si", 0.8339, 0.0007, 0.0523], ["Si", 0.6656, 0.1665, 0.0523], ["Si", 0.8333, 0.5003, 0.0526], ["Si", 0.9991, 0.8331, 0.0532], ["Si", 0.0003, 0.3332, 0.052], ["C", 0.1667, 0.5, 0.0661], ["C", 0.3333, 0.8333, 0.0661], ["C", 0.1667, 1.0, 0.0661], ["C", 0.3333, 0.3333, 0.0661], ["C", 0.5, 0.6667, 0.0661], ["C", 0.5, 0.1667, 0.0661], ["C", 0.6667, 0.5, 0.0661], ["C", 0.8333, 0.8333, 0.0661], ["C", 0.6667, 1.0, 0.0661], ["C", 0.8333, 0.3333, 0.0661], ["C", 0.0, 0.6667, 0.0661], ["C", 0.0, 0.1667, 0.0661], ["Si", 0.1667, 0.5, 0.1059], ["Si", 0.3333, 0.8333, 0.1059], ["Si", 0.1667, 1.0, 0.1059], ["Si", 0.3333, 0.3333, 0.1059], ["Si", 0.5, 0.6667, 0.1059], ["Si", 0.5, 0.1667, 0.1059], ["Si", 0.6667, 0.5, 0.1059], ["Si", 0.8333, 0.8333, 0.1059], ["Si", 0.6667, 1.0, 0.1059], ["Si", 0.8333, 0.3333, 0.1059], ["Si", 0.0, 0.6667, 0.1059], ["Si", 0.0, 0.1667, 0.1059], ["C", 0.1667, 0.6667, 0.1191], ["C", 0.3333, 0.0, 0.1191], ["C", 0.1667, 0.1667, 0.1191], ["C", 0.3333, 0.5, 0.1191], ["C", 0.5, 0.8333, 0.1191], ["C", 0.5, 0.3333, 0.1191], ["C", 0.6667, 0.6667, 0.1191], ["C", 0.8333, 0.0, 0.1191], ["C", 0.6667, 0.1667, 0.1191], ["C", 0.8333, 0.5, 0.1191], ["C", 0.0, 0.8333, 0.1191], ["C", 0.0, 0.3333, 0.1191], ["Si", 0.1667, 0.6667, 0.1588], ["Si", 0.3333, 0.0, 0.1588], ["Si", 0.1667, 0.1667, 0.1588], ["Si", 0.3333, 0.5, 0.1588], ["Si", 0.5, 0.8333, 0.1588], ["Si", 0.5, 0.3333, 0.1588], ["Si", 0.6667, 0.6667, 0.1588], ["Si", 0.8333, 0.0, 0.1588], ["Si", 0.6667, 0.1667, 0.1588], ["Si", 0.8333, 0.5, 0.1588], ["Si", 0.0, 0.8333, 0.1588], ["Si", 0.0, 0.3333, 0.1588], ["C", 1.0, 0.5, 0.1719], ["C", 0.1667, 0.8333, 0.1719], ["C", 0.0, 0.0, 0.1719], ["C", 0.1667, 0.3333, 0.1719], ["C", 0.3333, 0.6667, 0.1719], ["C", 0.3333, 0.1667, 0.1719], ["C", 0.5, 0.5, 0.1719], ["C", 0.6667, 0.8333, 0.1719], ["C", 0.5, 1.0, 0.1719], ["C", 0.6667, 0.3333, 0.1719], ["C", 0.8333, 0.6667, 0.1719], ["C", 0.8333, 0.1667, 0.1719], ["Si", 1.0, 0.5, 0.2117], ["Si", 0.1667, 0.8333, 0.2117], ["Si", 0.0, 0.0, 0.2117], ["Si", 0.1667, 0.3333, 0.2117], ["Si", 0.3333, 0.6667, 0.2117], ["Si", 0.3333, 0.1667, 0.2117], ["Si", 0.5, 0.5, 0.2117], ["Si", 0.6667, 0.8333, 0.2117], ["Si", 0.5, 1.0, 0.2117], ["Si", 0.6667, 0.3333, 0.2117], ["Si", 0.8333, 0.6667, 0.2117], ["Si", 0.8333, 0.1667, 0.2117], ["C", 0.1667, 0.6667, 0.225], ["C", 0.3333, 0.0, 0.225], ["C", 0.1667, 0.1667, 0.225], ["C", 0.3333, 0.5, 0.225], ["C", 0.5, 0.8333, 0.225], ["C", 0.5, 0.3333, 0.225], ["C", 0.6667, 0.6667, 0.225], ["C", 0.8333, 0.0, 0.225], ["C", 0.6667, 0.1667, 0.225], ["C", 0.8333, 0.5, 0.225], ["C", 0.0, 0.8333, 0.225], ["C", 0.0, 0.3333, 0.225], ["H", 0.1667, 0.6667, 0.2475], ["H", 0.3333, 0.0, 0.2475], ["H", 0.1667, 0.1667, 0.2475], ["H", 0.3333, 0.5, 0.2475], ["H", 0.5, 0.8333, 0.2475], ["H", 0.5, 0.3333, 0.2475], ["H", 0.6667, 0.6667, 0.2475], ["H", 0.8333, 0.0, 0.2475], ["H", 0.6667, 0.1667, 0.2475], ["H", 0.8333, 0.5, 0.2475], ["H", 0.0, 0.8333, 0.2475], ["H", 0.0, 0.3333, 0.2475], ["Y", 0.3008, 0.3029, 0.6422], ["O", 0.0988, 0.6455, 0.6638], ["Y", 0.2952, 0.8245, 0.686], ["N", 0.84, 0.694, 0.6689], ["O", 0.9055, 0.5708, 0.7229], ["O", 0.5142, 0.3858, 0.6627], ["Y", 0.8177, 0.4466, 0.764], ["O", 0.1882, 0.7745, 0.8561], ["O", 0.6912, 0.3576, 0.6107], ["O", 0.7822, 0.054, 0.6683], ["Y", 0.5403, 0.2015, 0.64], ["Y", 0.4969, 0.131, 0.8077], ["O", 0.9889, 0.4592, 0.8414], ["N", 0.4871, 0.9987, 0.9605], ["Y", 0.8498, 0.2445, 0.8272], ["Y", 0.5823, 0.9144, 0.6419], ["O", 0.8334, 0.6738, 0.6109], ["O", 0.3795, 0.2447, 0.7853], ["N", 0.9244, 0.2491, 0.7251], ["Y", 0.6287, 0.6399, 0.6419], ["N", 0.4462, 0.8858, 0.8954], ["Y", 0.1567, 0.8388, 0.8148], ["O", 0.6683, 0.3474, 0.9651], ["Y", 0.019, 0.8767, 0.6388], ["O", 0.0666, 0.6163, 0.783], ["O", 0.4974, 0.0287, 0.6717], ["Y", 0.3723, 0.5388, 0.6996], ["O", 0.0131, 0.9915, 0.9648], ["Y", 0.6748, 0.4642, 0.7004], ["N", 0.366, 0.6125, 0.7738], ["Y", 0.9663, 0.7929, 0.7119], ["O", 0.9255, 0.7272, 0.8315], ["O", 0.1378, 0.8825, 0.9106], ["O", 0.8118, 0.1661, 0.9647], ["N", 0.0692, 0.9761, 0.7882], ["O", 0.2438, 0.6344, 0.7129], ["N", 0.4571, 0.6919, 0.663], ["Y", 0.0802, 0.1866, 0.7038], ["O", 0.4225, 0.1729, 0.9131], ["O", 0.9912, 0.0169, 0.61], ["Y", 0.9947, 0.6744, 0.9352], ["O", 0.998, 0.5079, 0.9649], ["O", 0.3617, 0.7069, 0.608], ["O", 0.6718, 0.8239, 0.6112], ["O", 0.3514, 0.175, 0.6124], ["O", 0.7824, 0.3504, 0.6725], ["Y", 0.2803, 0.0015, 0.9464], ["N", 0.379, 0.5589, 0.9139], ["O", 0.7209, 0.8596, 0.9108], ["N", 0.1596, 0.3798, 0.6713], ["O", 0.5108, 0.0231, 0.6107], ["Y", 0.2994, 0.6569, 0.8784], ["Y", 0.2497, 0.7329, 0.7545], ["Y", 0.3119, 0.9842, 0.8808], ["Y", 0.0192, 0.4667, 0.7003], ["O", 0.8149, 0.1598, 0.6094], ["O", 0.3642, 0.6481, 0.8345], ["O", 0.7379, 0.9107, 0.7875], ["Y", 0.1714, 0.5085, 0.808], ["Y", 0.8777, 0.0453, 0.9397], ["Y", 0.6783, 0.6553, 0.9311], ["Y", 0.1597, 0.4899, 0.9387], ["Y", 0.2167, 0.5616, 0.6376], ["Y", 0.876, 0.5286, 0.64], ["Y", 0.3606, 0.3471, 0.9359], ["Y", 0.9232, 0.0979, 0.7667], ["O", 0.3035, 0.0675, 0.8366], ["O", 0.6528, 0.2977, 0.7294], ["O", 0.3434, 0.195, 0.9685], ["O", 0.1652, 0.343, 0.6111], ["Y", 0.8355, 0.7752, 0.7966], ["O", 0.8301, 0.6727, 0.9646], ["N", 0.3712, 0.9179, 0.7867], ["O", 0.1127, 0.0897, 0.662], ["O", 0.7079, 0.5674, 0.7748], ["O", 0.6257, 0.0448, 0.8355], ["O", 0.2757, 0.2843, 0.7295], ["O", 0.7283, 0.2777, 0.7955], ["Y", 0.961, 0.1712, 0.64], ["O", 0.4794, 0.4876, 0.6108], ["N", 0.2042, 0.8858, 0.7206], ["O", 0.0173, 0.5042, 0.6101], ["Y", 0.4642, 0.4685, 0.7625], ["O", 0.9983, 0.9959, 0.7317], ["Y", 0.9611, 0.617, 0.8679], ["Y", 0.1919, 0.1697, 0.814], ["Y", 0.4869, 0.8062, 0.9381], ["O", 0.3166, 0.6617, 0.9663], ["O", 0.147, 0.8061, 0.9683], ["Y", 0.6416, 0.1931, 0.935], ["O", 0.7857, 0.151, 0.9055], ["O", 0.6792, 0.8393, 0.9643], ["O", 0.5144, 0.5098, 0.9646], ["O", 0.5573, 0.5527, 0.7211], ["O", 0.0877, 0.5779, 0.9031], ["O", 0.1554, 0.8379, 0.6116], ["N", 0.1576, 0.3078, 0.9594], ["Y", 0.6607, 0.9722, 0.8792], ["Y", 0.503, 0.8135, 0.8031], ["N", 0.0386, 0.2564, 0.803], ["Y", 0.2367, 0.0696, 0.7504], ["Y", 0.7098, 0.1596, 0.7025], ["O", 0.815, 0.6064, 0.9043]]}, "structure_after_r2scan": {"lattice_angstrom": [[9.228, 5.328, 0.0], [-9.228, 5.328, 0.0], [0.0, 0.0, 47.565]], "sites_fractional": [["Si", 0.0057, 0.5016, 0.5755], ["Si", 0.1663, 0.8341, 0.5776], ["Si", 0.9985, 0.0043, 0.5755], ["Si", 0.1665, 0.3358, 0.576], ["Si", 0.3412, 0.678, 0.5753], ["Si", 0.337, 0.1663, 0.577], ["Si", 0.4947, 0.497, 0.5767], ["Si", 0.6694, 0.8324, 0.5766], ["Si", 0.5026, 0.0046, 0.576], ["Si", 0.6727, 0.3396, 0.5761], ["Si", 0.8338, 0.6686, 0.5762], ["Si", 0.829, 0.1665, 0.5756], ["C", 0.1695, 0.6704, 0.563], ["C", 0.3332, 0.9997, 0.5636], ["C", 0.1702, 0.1695, 0.5639], ["C", 0.3327, 0.5033, 0.5632], ["C", 0.5076, 0.8406, 0.5626], ["C", 0.5017, 0.3342, 0.5637], ["C", 0.6647, 0.6639, 0.5636], ["C", 0.8322, 0.0008, 0.5627], ["C", 0.6667, 0.1712, 0.5626], ["C", 0.8385, 0.5043, 0.5632], ["C", 0.0001, 0.8364, 0.5636], ["C", 0.9995, 0.3324, 0.5629], ["Si", 0.167, 0.6675, 0.5233], ["Si", 0.333, 0.9997, 0.5236], ["Si", 0.1676, 0.1671, 0.5235], ["Si", 0.333, 0.5004, 0.5233], ["Si", 0.5019, 0.835, 0.5231], ["Si", 0.5002, 0.3331, 0.5235], ["Si", 0.666, 0.6659, 0.5235], ["Si", 0.8325, 0.9997, 0.5231], ["Si", 0.6664, 0.1673, 0.5231], ["Si", 0.8343, 0.5007, 0.5232], ["Si", 1.0, 0.8337, 0.5235], ["Si", 0.9999, 0.333, 0.5231], ["C", 0.1667, 0.5, 0.5101], ["C", 0.3333, 0.8333, 0.5101], ["C", 0.1667, 1.0, 0.5101], ["C", 0.3333, 0.3333, 0.5101], ["C", 0.5, 0.6667, 0.5101], ["C", 0.5, 0.1667, 0.5101], ["C", 0.6667, 0.5, 0.5101], ["C", 0.8333, 0.8333, 0.5101], ["C", 0.6667, 1.0, 0.5101], ["C", 0.8333, 0.3333, 0.5101], ["C", 0.0, 0.6667, 0.5101], ["C", 0.0, 0.1667, 0.5101], ["Si", 0.1667, 0.5, 0.4703], ["Si", 0.3333, 0.8333, 0.4703], ["Si", 0.1667, 1.0, 0.4703], ["Si", 0.3333, 0.3333, 0.4703], ["Si", 0.5, 0.6667, 0.4703], ["Si", 0.5, 0.1667, 0.4703], ["Si", 0.6667, 0.5, 0.4703], ["Si", 0.8333, 0.8333, 0.4703], ["Si", 0.6667, 1.0, 0.4703], ["Si", 0.8333, 0.3333, 0.4703], ["Si", 0.0, 0.6667, 0.4703], ["Si", 0.0, 0.1667, 0.4703], ["C", 0.1667, 0.6667, 0.457], ["C", 0.3333, 0.0, 0.457], ["C", 0.1667, 0.1667, 0.457], ["C", 0.3333, 0.5, 0.457], ["C", 0.5, 0.8333, 0.457], ["C", 0.5, 0.3333, 0.457], ["C", 0.6667, 0.6667, 0.457], ["C", 0.8333, 0.0, 0.457], ["C", 0.6667, 0.1667, 0.457], ["C", 0.8333, 0.5, 0.457], ["C", 0.0, 0.8333, 0.457], ["C", 0.0, 0.3333, 0.457], ["Si", 0.1667, 0.6667, 0.4173], ["Si", 0.3333, 0.0, 0.4173], ["Si", 0.1667, 0.1667, 0.4173], ["Si", 0.3333, 0.5, 0.4173], ["Si", 0.5, 0.8333, 0.4173], ["Si", 0.5, 0.3333, 0.4173], ["Si", 0.6667, 0.6667, 0.4173], ["Si", 0.8333, 0.0, 0.4173], ["Si", 0.6667, 0.1667, 0.4173], ["Si", 0.8333, 0.5, 0.4173], ["Si", 0.0, 0.8333, 0.4173], ["Si", 0.0, 0.3333, 0.4173], ["C", 1.0, 0.5, 0.4042], ["C", 0.1667, 0.8333, 0.4042], ["C", 0.0, 0.0, 0.4042], ["C", 0.1667, 0.3333, 0.4042], ["C", 0.3333, 0.6667, 0.4042], ["C", 0.3333, 0.1667, 0.4042], ["C", 0.5, 0.5, 0.4042], ["C", 0.6667, 0.8333, 0.4042], ["C", 0.5, 1.0, 0.4042], ["C", 0.6667, 0.3333, 0.4042], ["C", 0.8333, 0.6667, 0.4042], ["C", 0.8333, 0.1667, 0.4042], ["Si", 1.0, 0.5, 0.3644], ["Si", 0.1667, 0.8333, 0.3644], ["Si", 0.0, 0.0, 0.3644], ["Si", 0.1667, 0.3333, 0.3644], ["Si", 0.3333, 0.6667, 0.3644], ["Si", 0.3333, 0.1667, 0.3644], ["Si", 0.5, 0.5, 0.3644], ["Si", 0.6667, 0.8333, 0.3644], ["Si", 0.5, 1.0, 0.3644], ["Si", 0.6667, 0.3333, 0.3644], ["Si", 0.8333, 0.6667, 0.3644], ["Si", 0.8333, 0.1667, 0.3644], ["C", 0.1667, 0.6667, 0.3511], ["C", 0.3333, 0.0, 0.3511], ["C", 0.1667, 0.1667, 0.3511], ["C", 0.3333, 0.5, 0.3511], ["C", 0.5, 0.8333, 0.3511], ["C", 0.5, 0.3333, 0.3511], ["C", 0.6667, 0.6667, 0.3511], ["C", 0.8333, 0.0, 0.3511], ["C", 0.6667, 0.1667, 0.3511], ["C", 0.8333, 0.5, 0.3511], ["C", 0.0, 0.8333, 0.3511], ["C", 0.0, 0.3333, 0.3511], ["H", 0.1667, 0.6667, 0.3286], ["H", 0.3333, 0.0, 0.3286], ["H", 0.1667, 0.1667, 0.3286], ["H", 0.3333, 0.5, 0.3286], ["H", 0.5, 0.8333, 0.3286], ["H", 0.5, 0.3333, 0.3286], ["H", 0.6667, 0.6667, 0.3286], ["H", 0.8333, 0.0, 0.3286], ["H", 0.6667, 0.1667, 0.3286], ["H", 0.8333, 0.5, 0.3286], ["H", 0.0, 0.8333, 0.3286], ["H", 0.0, 0.3333, 0.3286], ["Si", 0.9965, 0.4988, 0.9999], ["Si", 0.1606, 0.8253, 0.0025], ["Si", 0.0032, 0.9971, 0.9996], ["Si", 0.1629, 0.3244, 0.9969], ["Si", 0.328, 0.6622, 0.0011], ["Si", 0.334, 0.1718, 0.0026], ["Si", 0.5009, 0.5006, 0.9999], ["Si", 0.6683, 0.833, 0.9999], ["Si", 0.4981, 0.9988, 0.9975], ["Si", 0.6655, 0.3357, 0.9994], ["Si", 0.8316, 0.6663, 0.9999], ["Si", 0.8287, 0.1677, 0.9996], ["C", 0.1637, 0.662, 0.0146], ["C", 0.3311, 0.9984, 0.0125], ["C", 0.1643, 0.1644, 0.0138], ["C", 0.3305, 0.4954, 0.0122], ["C", 0.4991, 0.832, 0.0121], ["C", 0.5018, 0.3365, 0.014], ["C", 0.6662, 0.6669, 0.0131], ["C", 0.8345, 0.0011, 0.0121], ["C", 0.6627, 0.166, 0.0126], ["C", 0.832, 0.5004, 0.0131], ["C", 0.9968, 0.8304, 0.014], ["C", 0.9987, 0.3318, 0.0119], ["Si", 0.1657, 0.6651, 0.0535], ["Si", 0.3334, 0.9997, 0.0527], ["Si", 0.1656, 0.1665, 0.053], ["Si", 0.3323, 0.4983, 0.0523], ["Si", 0.5001, 0.8335, 0.0524], ["Si", 0.5008, 0.3345, 0.0532], ["Si", 0.6665, 0.6665, 0.0528], ["Si", 0.8338, 0.0004, 0.0524], ["Si", 0.6656, 0.1664, 0.0524], ["Si", 0.8331, 0.5, 0.0527], ["Si", 0.999, 0.8327, 0.0532], ["Si", 0.0001, 0.333, 0.0521], ["C", 0.1667, 0.5, 0.0661], ["C", 0.3333, 0.8333, 0.0661], ["C", 0.1667, 1.0, 0.0661], ["C", 0.3333, 0.3333, 0.0661], ["C", 0.5, 0.6667, 0.0661], ["C", 0.5, 0.1667, 0.0661], ["C", 0.6667, 0.5, 0.0661], ["C", 0.8333, 0.8333, 0.0661], ["C", 0.6667, 1.0, 0.0661], ["C", 0.8333, 0.3333, 0.0661], ["C", 0.0, 0.6667, 0.0661], ["C", 0.0, 0.1667, 0.0661], ["Si", 0.1667, 0.5, 0.1059], ["Si", 0.3333, 0.8333, 0.1059], ["Si", 0.1667, 1.0, 0.1059], ["Si", 0.3333, 0.3333, 0.1059], ["Si", 0.5, 0.6667, 0.1059], ["Si", 0.5, 0.1667, 0.1059], ["Si", 0.6667, 0.5, 0.1059], ["Si", 0.8333, 0.8333, 0.1059], ["Si", 0.6667, 1.0, 0.1059], ["Si", 0.8333, 0.3333, 0.1059], ["Si", 0.0, 0.6667, 0.1059], ["Si", 0.0, 0.1667, 0.1059], ["C", 0.1667, 0.6667, 0.1191], ["C", 0.3333, 0.0, 0.1191], ["C", 0.1667, 0.1667, 0.1191], ["C", 0.3333, 0.5, 0.1191], ["C", 0.5, 0.8333, 0.1191], ["C", 0.5, 0.3333, 0.1191], ["C", 0.6667, 0.6667, 0.1191], ["C", 0.8333, 0.0, 0.1191], ["C", 0.6667, 0.1667, 0.1191], ["C", 0.8333, 0.5, 0.1191], ["C", 0.0, 0.8333, 0.1191], ["C", 0.0, 0.3333, 0.1191], ["Si", 0.1667, 0.6667, 0.1588], ["Si", 0.3333, 0.0, 0.1588], ["Si", 0.1667, 0.1667, 0.1588], ["Si", 0.3333, 0.5, 0.1588], ["Si", 0.5, 0.8333, 0.1588], ["Si", 0.5, 0.3333, 0.1588], ["Si", 0.6667, 0.6667, 0.1588], ["Si", 0.8333, 0.0, 0.1588], ["Si", 0.6667, 0.1667, 0.1588], ["Si", 0.8333, 0.5, 0.1588], ["Si", 0.0, 0.8333, 0.1588], ["Si", 0.0, 0.3333, 0.1588], ["C", 1.0, 0.5, 0.1719], ["C", 0.1667, 0.8333, 0.1719], ["C", 0.0, 0.0, 0.1719], ["C", 0.1667, 0.3333, 0.1719], ["C", 0.3333, 0.6667, 0.1719], ["C", 0.3333, 0.1667, 0.1719], ["C", 0.5, 0.5, 0.1719], ["C", 0.6667, 0.8333, 0.1719], ["C", 0.5, 1.0, 0.1719], ["C", 0.6667, 0.3333, 0.1719], ["C", 0.8333, 0.6667, 0.1719], ["C", 0.8333, 0.1667, 0.1719], ["Si", 1.0, 0.5, 0.2117], ["Si", 0.1667, 0.8333, 0.2117], ["Si", 0.0, 0.0, 0.2117], ["Si", 0.1667, 0.3333, 0.2117], ["Si", 0.3333, 0.6667, 0.2117], ["Si", 0.3333, 0.1667, 0.2117], ["Si", 0.5, 0.5, 0.2117], ["Si", 0.6667, 0.8333, 0.2117], ["Si", 0.5, 1.0, 0.2117], ["Si", 0.6667, 0.3333, 0.2117], ["Si", 0.8333, 0.6667, 0.2117], ["Si", 0.8333, 0.1667, 0.2117], ["C", 0.1667, 0.6667, 0.225], ["C", 0.3333, 0.0, 0.225], ["C", 0.1667, 0.1667, 0.225], ["C", 0.3333, 0.5, 0.225], ["C", 0.5, 0.8333, 0.225], ["C", 0.5, 0.3333, 0.225], ["C", 0.6667, 0.6667, 0.225], ["C", 0.8333, 0.0, 0.225], ["C", 0.6667, 0.1667, 0.225], ["C", 0.8333, 0.5, 0.225], ["C", 0.0, 0.8333, 0.225], ["C", 0.0, 0.3333, 0.225], ["H", 0.1667, 0.6667, 0.2475], ["H", 0.3333, 0.0, 0.2475], ["H", 0.1667, 0.1667, 0.2475], ["H", 0.3333, 0.5, 0.2475], ["H", 0.5, 0.8333, 0.2475], ["H", 0.5, 0.3333, 0.2475], ["H", 0.6667, 0.6667, 0.2475], ["H", 0.8333, 0.0, 0.2475], ["H", 0.6667, 0.1667, 0.2475], ["H", 0.8333, 0.5, 0.2475], ["H", 0.0, 0.8333, 0.2475], ["H", 0.0, 0.3333, 0.2475], ["Y", 0.2983, 0.2938, 0.6418], ["O", 0.0982, 0.6338, 0.6644], ["Y", 0.2947, 0.8113, 0.6861], ["N", 0.8371, 0.682, 0.6694], ["O", 0.904, 0.5611, 0.7235], ["O", 0.5112, 0.3773, 0.663], ["Y", 0.8105, 0.4316, 0.7636], ["O", 0.1832, 0.765, 0.8566], ["O", 0.6882, 0.3537, 0.6111], ["O", 0.7783, 0.0428, 0.6679], ["Y", 0.5369, 0.1922, 0.6393], ["Y", 0.4974, 0.1187, 0.8073], ["O", 0.9877, 0.4464, 0.8423], ["N", 0.4912, 0.995, 0.9609], ["Y", 0.849, 0.2318, 0.8277], ["Y", 0.5757, 0.904, 0.6411], ["O", 0.8328, 0.6692, 0.6113], ["O", 0.3793, 0.2329, 0.7853], ["N", 0.9218, 0.2366, 0.7253], ["Y", 0.6286, 0.6332, 0.6416], ["N", 0.4411, 0.8737, 0.8959], ["Y", 0.1556, 0.8257, 0.8151], ["O", 0.6663, 0.3437, 0.9653], ["Y", 0.0162, 0.8694, 0.6379], ["O", 0.0663, 0.6066, 0.7837], ["O", 0.4952, 0.0196, 0.6719], ["Y", 0.3701, 0.5266, 0.699], ["O", 0.009, 0.9896, 0.9652], ["Y", 0.6734, 0.454, 0.7], ["N", 0.3653, 0.601, 0.7746], ["Y", 0.9657, 0.7812, 0.7111], ["O", 0.9238, 0.7203, 0.8312], ["O", 0.1393, 0.8828, 0.9108], ["O", 0.8142, 0.1647, 0.9648], ["N", 0.0705, 0.9664, 0.7881], ["O", 0.2437, 0.6219, 0.7135], ["N", 0.4551, 0.6838, 0.6638], ["Y", 0.0772, 0.1738, 0.7035], ["O", 0.4256, 0.1661, 0.9128], ["O", 0.9909, 0.0133, 0.6101], ["Y", 0.9953, 0.6741, 0.9359], ["O", 0.9973, 0.5072, 0.9653], ["O", 0.3628, 0.7053, 0.6089], ["O", 0.6731, 0.8202, 0.6115], ["O", 0.349, 0.1682, 0.6123], ["O", 0.7858, 0.3434, 0.673], ["Y", 0.2873, 0.9994, 0.9465], ["N", 0.3714, 0.5494, 0.914], ["O", 0.716, 0.8492, 0.9111], ["N", 0.1564, 0.3695, 0.6719], ["O", 0.5095, 0.0183, 0.6106], ["Y", 0.2934, 0.6456, 0.8788], ["Y", 0.2478, 0.7202, 0.7549], ["Y", 0.3126, 0.9771, 0.881], ["Y", 0.0176, 0.4555, 0.7003], ["O", 0.8157, 0.1598, 0.6097], ["O", 0.3609, 0.6408, 0.8348], ["O", 0.7408, 0.9014, 0.7885], ["Y", 0.1698, 0.4973, 0.8084], ["Y", 0.8711, 0.0353, 0.9402], ["Y", 0.6777, 0.648, 0.9319], ["Y", 0.1556, 0.4845, 0.9394], ["Y", 0.2142, 0.5519, 0.6368], ["Y", 0.8748, 0.5203, 0.6397], ["Y", 0.3585, 0.3427, 0.9365], ["Y", 0.9245, 0.0886, 0.7668], ["O", 0.3049, 0.0575, 0.8363], ["O", 0.6501, 0.2866, 0.7293], ["O", 0.3423, 0.1898, 0.9685], ["O", 0.1632, 0.337, 0.6113], ["Y", 0.8376, 0.7643, 0.7955], ["O", 0.8301, 0.6705, 0.965], ["N", 0.3717, 0.9049, 0.7868], ["O", 0.1115, 0.0789, 0.6623], ["O", 0.7027, 0.5528, 0.7751], ["O", 0.6236, 0.0322, 0.8355], ["O", 0.2694, 0.2702, 0.7305], ["O", 0.7294, 0.2656, 0.7958], ["Y", 0.9575, 0.1618, 0.6396], ["O", 0.4755, 0.4821, 0.6112], ["N", 0.2032, 0.8721, 0.721], ["O", 0.0177, 0.5003, 0.6102], ["Y", 0.4602, 0.4546, 0.7621], ["O", 0.9967, 0.9829, 0.732], ["Y", 0.9571, 0.6064, 0.8684], ["Y", 0.1941, 0.1581, 0.8138], ["Y", 0.4845, 0.7988, 0.9388], ["O", 0.3135, 0.6576, 0.9667], ["O", 0.1482, 0.8069, 0.9684], ["Y", 0.6447, 0.1909, 0.9357], ["O", 0.7791, 0.1392, 0.9051], ["O", 0.677, 0.8344, 0.9646], ["O", 0.5122, 0.5068, 0.965], ["O", 0.5531, 0.5381, 0.721], ["O", 0.0838, 0.5735, 0.9034], ["O", 0.1551, 0.8319, 0.6119], ["N", 0.1632, 0.3105, 0.9605], ["Y", 0.6547, 0.9584, 0.8794], ["Y", 0.5029, 0.8008, 0.8032], ["N", 0.0397, 0.2449, 0.8037], ["Y", 0.2346, 0.0582, 0.7499], ["Y", 0.7084, 0.149, 0.7017], ["O", 0.8148, 0.5997, 0.9047]]}, "definitions": "The barrier for holes is the channel's valence edge less the insulator's, and that for electrons is the insulator's conduction edge less the channel's. By our own rule, the glass's valence edge passes over one filled level for every 20 anions, which in oxides usually puts it 0.2 to 0.7 eV under the highest, and with nitrogen can put it further. Its conduction edge passes over up to as many empty levels that are spread over fewer than ten atoms.", "run_times": ["r²SCAN and HSE06 on the channel's crystal (8 atoms): 8 s on 16 vCPUs (Intel Xeon).", "melt, quench and vibrations of the glass with PET-MAD, 6 runs (97 atoms): 2,168 to 2,797 s each on 4 vCPUs (AMD EPYC).", "r²SCAN relaxation of the glass in the DFT code, 6 runs (97 atoms): 116 to 589 s each on 16 vCPUs (AMD EPYC, Intel Xeon).", "levels of the glass in the DFT code, once with HSE06 and twice with dielectric-dependent PBE0, 6 runs (97 atoms): 223 to 347 s each on 16 vCPUs (AMD EPYC).", "melt and quench of the insulator on the channel with PET-MAD, 10 runs (271 atoms): 733 to 3,732 s each on 16 vCPUs (AMD EPYC, Intel Xeon).", "r²SCAN relaxation of the stack in the DFT code, 10 runs (367 atoms): 246 to 896 s each on 16 vCPUs (Intel Xeon)."]}